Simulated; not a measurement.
{"subject": "A step of wet etching: the Si–N bond of Si(NHSiH₃)(NH₂)₂–NHSiH₃, attacked in water by water, with 3 further water molecules", "context": "The cluster is a free molecule that stands for one site of silicon nitride, with no lattice to hold it. The etchant is met in rinses and every aqueous bath. Clusters and etchants are crossed systematically, so this needn't be a workable etch, and one step's rate isn't a film's etch rate.", "cluster_smiles": "N[Si:1](N)(N[SiH3])[NH:2][SiH3]", "etchant_smiles": "[OH2:3]", "numbered_atoms": "1 is the centre, 2 leaves it, and 3 or an atom like it attacks. Protons on N, O, S and halogens are free to move, so the names are of the starting forms.", "total_charge": 0, "method": {"search": "A learned potential (OrbMol-v2), with a correction for the solvent that we fitted to DFT, searched at random for the complexes, intermediates and saddles, with protons passing directly or by way of the other molecules. It kept only paths on which the named etchant breaks the named bond, though a water may bind the centre too, and which leave the cluster's other bonds whole. So an attack by another of the molecules, on another bond or on a capping group may be faster. Most of that search ran on a quicker network that we taught to copy the potential, which then refined the lowest. All structures are closed shells, so no path by way of radicals, or of the solid's own electrons and holes, was searched.", "structures_and_vibrations": "B3LYP-D4 in PySCF, in a C-PCM continuum of water with SMD's radii (but at least 2 Å for metals), then converged the lowest candidates, followed each saddle downhill to both its ends by relaxations in short steps, and gave the vibrations, by differences of its forces. Its basis is def2-SVP on H to F, and def2-TZVP on heavier atoms without the main groups' f functions, with diffuse functions on N, chalcogens and halogens. Every structure, vibration and energy here is from DFT or beyond. ", "energies": "Final energies are single points by PySCF, in the def2-TZVPD basis with density fitting, in SMD's continuum of water at 25 °C, with SMD18's radii for Br and I and at least 2 Å for each metal. Elements past Kr have def2's scalar-relativistic core potentials, and there is no other relativity, no spin–orbit coupling and no counterpoise correction. The second continuum is C-PCM, with 1.2 times the van der Waals radii (1.32 Å for H, and at least 2.4 Å for metals) and no surface tensions. The values in a vacuum are on the same structures. There most ions with two or more negative charges don't bind their last electrons, which only the basis holds in. CCSD(T) is a composite estimate of its basis limit in a vacuum, with ωB97M-V's solvation energy added: Hartree–Fock in quadruple zeta, MP2's correlation extrapolated from triple and quadruple zeta (both by PySCF), and Psi4's DLPNO-CCSD(T) less its local MP2 in triple zeta, with its normal cut-offs, but for a tight one on pairs and looser ones on triples. The bases are jun-cc-pV(n+d)Z for H, B to F and Al to Cl, cc-pwCVnZ for the d block, and aug-cc-pwCVnZ less its highest diffuse shell for the heavier p block, with core potentials from Cu on. The d block's outer cores and the heavier p block's d shells are correlated, and other cores are frozen. On 14 small reactions of ours, the local approximation was 0.014 eV (0.6% of their mean size) from canonical CCSD(T) on average, and at most 0.04 eV (3%), and bound every complex a little too weakly.", "charges_and_bond_orders": "Charges, Wiberg's bond orders (both in intrinsic atomic orbitals) and frontier levels are ωB97M-V's in SMD. Atoms are numbered by their lines in that point's own structure, and angles are in degrees.", "free_energies": "A free energy adds to each method's energy the zero-point and thermal terms of a rigid rotor and harmonic oscillator, with Grimme's free-rotor entropy for soft modes, at 1 mol/L. Each state is the lowest arrangement that was found for it, with no symmetry number or entropy of conformers, so values are for one bond. Changes of conformer and of hydrogen bonds, the moves of protons away from an intermediate's centre or within the reactants' and products' complexes, and a metal's uptake of water are all taken to be fast.", "barriers_and_rates": "The barrier is the largest rise in free energy along the path, from the separate reactants, their complex, or any intermediate that is reached before that rise's top. B3LYP-D4, with estimated thermal terms, judges which minima off the path are so reached. But where such a minimum seemed deep enough to raise the barrier, and its way in lay within about 30 kJ/mol of that top, ωB97M-V at 25 °C settles it for all methods. Every method's barrier is along the path that is lowest by ωB97M-V, which needn't be its own lowest. Rates are Eyring's, with no tunnelling or recrossing. The continuum is that of pure water at 25 °C at every temperature, which is a rough stand-in for a hot or concentrated bath, and its own entropy is counted in the energy. Bringing molecules together costs a gas's entropy here, so a barrier from the separate reactants probably grows too fast with temperature, by roughly 15 kJ/mol in 100 K, and these rates give no reliable activation energy."}, "known_errors": "These calculations missed their check against measurements, in every method. On 31 measured rates of molecules in water, ωB97M-V's barriers are 13 kJ/mol (17%) off on average, which is over a hundredfold in rate. It orders 49 of 53 clearly different pairs of molecules' rates rightly, but its differences are about as far off as the measured ones are large. Against 19 etch rates of Si, Ge and their compounds, each taken as one site's barrier, it's 27 kJ/mol (30%) off, and orders only 16 of 21 clear pairs rightly, so it doesn't predict selectivities. Its 22 activation energies are 30 kJ/mol (51%) too low on average. No molecule tested an oxidation, fluoride's attack on Si, or any bond of Si or Ge but Si–O, and nothing tested HfO₂, ZrO₂, a low-k film or any III–V compound but AlN. For Si–N bonds, ωB97M-V's barriers are 38 kJ/mol (40%) too low on average against six etch rates of silicon nitride, and they wrongly make it faster than silica in dilute HF. In our own tests, three new searches in place of the one, with an earlier and less thorough way of following them up, moved 102 barriers by 4 kJ/mol (6%) on average, 13 of them by over 10, and by at most 26. Converging and vibrating the structures again in a triple-zeta basis on every atom moved 21 smaller cases' barriers by 1.2 kJ/mol (1.4%) on average, and by at most 4. The forces leave out the grid's response. Adding it, on a finer grid, moved 34 structures' free energies by 0.3 kJ/mol on average (0.4% of a typical barrier), and by at most 3.", "separate_reactants": {"about": "The zero of every level is the cluster alone at 1 mol/L, and the etchant together with its waters at 13.8 mol/L, which is pure water's 55.3 shared among such clusters, each in the continuum.", "cluster": {"centre": "Si2", "centre's_charge": 1.74, "centre's_neighbours": [{"atoms": "Si2–N6", "group": "NH(Si), which leaves", "length_ang": 1.727, "bond_order": 0.76, "charge": -1.2, "hydrogen_bonds_accepted": 0}, {"atoms": "Si2–N1", "group": "NH₂", "length_ang": 1.717, "bond_order": 0.82, "charge": -1.05, "hydrogen_bonds_accepted": 0, "angle_from_the_leaving_atom": 105}, {"atoms": "Si2–N3", "group": "NH₂", "length_ang": 1.723, "bond_order": 0.78, "charge": -1.05, "hydrogen_bonds_accepted": 0, "angle_from_the_leaving_atom": 103}, {"atoms": "Si2–N4", "group": "NH(Si)", "length_ang": 1.727, "bond_order": 0.76, "charge": -1.2, "hydrogen_bonds_accepted": 0, "angle_from_the_leaving_atom": 118}], "highest_filled_eV": -9.36, "lowest_empty_eV": 0.837}, "etchant_with_its_waters": {"molecules": "4 H₂O", "highest_filled_eV": -11.552}}, "mechanism": "associative: the centre takes a new group, and the bond breaks afterwards", "lowest_path_found": [{"point": "the reactants' complex", "molecules": "Si₃H₁₂N₄ + 4 H₂O", "free_energy_at_25_C_kJ_per_mol": {"ωB97M-V": 15.1, "PBE0-D3(BJ)": 6.5, "r²SCAN-D4": 7.8, "LC-ωPBE-D3(BJ)": 13.4, "ωB97M-V in C-PCM": 17.7}, "energy_without_thermal_terms_by_ωB97M-V_kJ_per_mol": -36.2, "centre": "Si2", "centre's_charge": 1.76, "centre's_neighbours": [{"atoms": "Si2–N6", "group": "NH(Si), which leaves", "length_ang": 1.732, "bond_order": 0.75, "charge": -1.19, "hydrogen_bonds_accepted": 0}, {"atoms": "Si2–N1", "group": "NH₂", "length_ang": 1.733, "bond_order": 0.77, "charge": -1.01, "hydrogen_bonds_accepted": 1, "angle_from_the_leaving_atom": 115}, {"atoms": "Si2–N3", "group": "NH₂", "length_ang": 1.736, "bond_order": 0.77, "charge": -1.01, "hydrogen_bonds_accepted": 1, "angle_from_the_leaving_atom": 111}, {"atoms": "Si2–N4", "group": "NH(Si)", "length_ang": 1.714, "bond_order": 0.79, "charge": -1.2, "hydrogen_bonds_accepted": 0, "angle_from_the_leaving_atom": 106}]}, {"point": "saddle 1", "what": "Between the two ends of its descents, Si2–O8 forms.", "unstable_mode_per_cm": "117i", "that_mode_mostly_changes": ["Si2–O8"], "free_energy_at_25_C_kJ_per_mol": {"ωB97M-V": 81.6, "PBE0-D3(BJ)": 74.7, "r²SCAN-D4": 69.5, "LC-ωPBE-D3(BJ)": 76.9, "ωB97M-V in C-PCM": 84.6}, "energy_without_thermal_terms_by_ωB97M-V_kJ_per_mol": 30.5, "centre": "Si2", "centre's_charge": 1.74, "centre's_neighbours": [{"atoms": "Si2–N6", "group": "NH(Si), which leaves", "length_ang": 1.737, "bond_order": 0.74, "charge": -1.19, "hydrogen_bonds_accepted": 0}, {"atoms": "Si2–N1", "group": "NH₂", "length_ang": 1.699, "bond_order": 0.86, "charge": -1.03, "hydrogen_bonds_accepted": 0, "angle_from_the_leaving_atom": 104}, {"atoms": "Si2–N3", "group": "NH₃", "length_ang": 1.849, "bond_order": 0.54, "charge": -0.79, "hydrogen_bonds_accepted": 0, "angle_from_the_leaving_atom": 100}, {"atoms": "Si2–N4", "group": "NH(Si)", "length_ang": 1.707, "bond_order": 0.81, "charge": -1.18, "hydrogen_bonds_accepted": 0, "angle_from_the_leaving_atom": 105}, {"atoms": "Si2–O8", "group": "OH", "length_ang": 2.617, "bond_order": 0.14, "charge": -0.92, "hydrogen_bonds_accepted": 2, "angle_from_the_leaving_atom": 175}]}, {"point": "intermediate 1", "what": "an adduct", "molecules": "Si₃H₁₄N₄O + 3 H₂O", "free_energy_at_25_C_kJ_per_mol": {"ωB97M-V": -4.0, "PBE0-D3(BJ)": -4.5, "r²SCAN-D4": -10.2, "LC-ωPBE-D3(BJ)": -7.3, "ωB97M-V in C-PCM": 5.1}, "energy_without_thermal_terms_by_ωB97M-V_kJ_per_mol": -68.4, "centre": "Si2", "centre's_charge": 1.72, "centre's_neighbours": [{"atoms": "Si2–N6", "group": "NH(Si), which leaves", "length_ang": 1.761, "bond_order": 0.71, "charge": -1.16, "hydrogen_bonds_accepted": 1}, {"atoms": "Si2–N1", "group": "NH₂", "length_ang": 1.762, "bond_order": 0.73, "charge": -0.99, "hydrogen_bonds_accepted": 1, "angle_from_the_leaving_atom": 121}, {"atoms": "Si2–N3", "group": "NH₃", "length_ang": 2.103, "bond_order": 0.36, "charge": -0.77, "hydrogen_bonds_accepted": 0, "angle_from_the_leaving_atom": 87}, {"atoms": "Si2–N4", "group": "NH(Si)", "length_ang": 1.745, "bond_order": 0.74, "charge": -1.18, "hydrogen_bonds_accepted": 0, "angle_from_the_leaving_atom": 119}, {"atoms": "Si2–O9", "group": "OH", "length_ang": 1.727, "bond_order": 0.59, "charge": -0.93, "hydrogen_bonds_accepted": 0, "angle_from_the_leaving_atom": 91}]}, {"point": "saddle 2", "what": "Between the two ends of its descents, H30 moves from O11 to N6.", "unstable_mode_per_cm": "898i", "that_mode_mostly_changes": ["O11–H30", "N6–H30"], "free_energy_at_25_C_kJ_per_mol": {"ωB97M-V": 42.5, "PBE0-D3(BJ)": 34.3, "r²SCAN-D4": 25.7, "LC-ωPBE-D3(BJ)": 34.0, "ωB97M-V in C-PCM": 48.9}, "energy_without_thermal_terms_by_ωB97M-V_kJ_per_mol": -13.8, "centre": "Si2", "centre's_charge": 1.73, "centre's_neighbours": [{"atoms": "Si2–N6", "group": "NH₂(Si), which leaves", "length_ang": 1.925, "bond_order": 0.5, "charge": -1.03, "hydrogen_bonds_accepted": 0}, {"atoms": "Si2–N1", "group": "NH₃", "length_ang": 2.034, "bond_order": 0.39, "charge": -0.76, "hydrogen_bonds_accepted": 0, "angle_from_the_leaving_atom": 175}, {"atoms": "Si2–N3", "group": "NH₂", "length_ang": 1.713, "bond_order": 0.85, "charge": -1.03, "hydrogen_bonds_accepted": 0, "angle_from_the_leaving_atom": 92}, {"atoms": "Si2–N4", "group": "NH(Si)", "length_ang": 1.75, "bond_order": 0.68, "charge": -1.2, "hydrogen_bonds_accepted": 0, "angle_from_the_leaving_atom": 93}, {"atoms": "Si2–O8", "group": "OH", "length_ang": 1.682, "bond_order": 0.7, "charge": -0.91, "hydrogen_bonds_accepted": 1, "angle_from_the_leaving_atom": 93}], "other_changing_bonds": [{"atoms": "N6–H30", "length_ang": 1.228, "bond_order": 0.49}, {"atoms": "O11–H30", "length_ang": 1.292, "bond_order": 0.36}]}, {"point": "intermediate 2", "what": "an adduct", "molecules": "Si₃H₁₅N₄O⁺ + OH⁻ + 2 H₂O", "free_energy_at_25_C_kJ_per_mol": {"ωB97M-V": 36.1, "PBE0-D3(BJ)": 30.4, "r²SCAN-D4": 22.8, "LC-ωPBE-D3(BJ)": 28.7, "ωB97M-V in C-PCM": 44.5}, "energy_without_thermal_terms_by_ωB97M-V_kJ_per_mol": -23.6, "note": "It's the same molecule as intermediate 3, but for its conformer and any protons away from the centre, with a like group named as the one that leaves. So no saddle need be crossed between them.", "centre": "Si2", "centre's_charge": 1.73, "centre's_neighbours": [{"atoms": "Si2–N6", "group": "NH₂(Si), which leaves", "length_ang": 2.003, "bond_order": 0.42, "charge": -0.94, "hydrogen_bonds_accepted": 0}, {"atoms": "Si2–N1", "group": "NH₃", "length_ang": 2.009, "bond_order": 0.41, "charge": -0.76, "hydrogen_bonds_accepted": 0, "angle_from_the_leaving_atom": 178}, {"atoms": "Si2–N3", "group": "NH₂", "length_ang": 1.713, "bond_order": 0.85, "charge": -1.03, "hydrogen_bonds_accepted": 0, "angle_from_the_leaving_atom": 89}, {"atoms": "Si2–N4", "group": "NH(Si)", "length_ang": 1.753, "bond_order": 0.68, "charge": -1.2, "hydrogen_bonds_accepted": 0, "angle_from_the_leaving_atom": 91}, {"atoms": "Si2–O8", "group": "OH", "length_ang": 1.644, "bond_order": 0.77, "charge": -0.96, "hydrogen_bonds_accepted": 0, "angle_from_the_leaving_atom": 93}]}, {"point": "intermediate 3", "what": "an adduct", "molecules": "Si₃H₁₅N₄O⁺ + OH⁻ + 2 H₂O", "free_energy_at_25_C_kJ_per_mol": {"PBE0-D3(BJ)": 35.8, "r²SCAN-D4": 29.9, "LC-ωPBE-D3(BJ)": 35.7, "ωB97M-V in C-PCM": 55.6}, "energy_without_thermal_terms_by_ωB97M-V_kJ_per_mol": -18.7, "note": "It's the same molecule as intermediate 2, but for its conformer and any protons away from the centre, with a like group named as the one that leaves. So no saddle need be crossed between them.", "centre": "Si2", "centre's_charge": 1.74, "centre's_neighbours": [{"atoms": "Si2–N6", "group": "NH(Si), which leaves", "length_ang": 1.747, "bond_order": 0.71, "charge": -1.19, "hydrogen_bonds_accepted": 0}, {"atoms": "Si2–N1", "group": "NH₂", "length_ang": 1.73, "bond_order": 0.8, "charge": -1.01, "hydrogen_bonds_accepted": 1, "angle_from_the_leaving_atom": 122}, {"atoms": "Si2–N3", "group": "NH₃", "length_ang": 2.01, "bond_order": 0.41, "charge": -0.76, "hydrogen_bonds_accepted": 0, "angle_from_the_leaving_atom": 91}, {"atoms": "Si2–N4", "group": "NH₂(Si)", "length_ang": 2.022, "bond_order": 0.41, "charge": -0.94, "hydrogen_bonds_accepted": 0, "angle_from_the_leaving_atom": 90}, {"atoms": "Si2–O8", "group": "OH", "length_ang": 1.633, "bond_order": 0.8, "charge": -0.98, "hydrogen_bonds_accepted": 0, "angle_from_the_leaving_atom": 115}]}, {"point": "saddle 3", "what": "Between the two ends of its descents, H24 moves from O8 to O9.", "unstable_mode_per_cm": "606i", "that_mode_mostly_changes": ["O9–H24", "O8–H24"], "free_energy_at_25_C_kJ_per_mol": {"ωB97M-V": 40.0, "PBE0-D3(BJ)": 30.5, "r²SCAN-D4": 23.5, "LC-ωPBE-D3(BJ)": 31.3, "ωB97M-V in C-PCM": 51.0}, "energy_without_thermal_terms_by_ωB97M-V_kJ_per_mol": -17.1, "note": "By ωB97M-V, with the thermal terms, it lies under a neighbouring minimum, and so is no barrier from that side.", "centre": "Si2", "centre's_charge": 1.73, "centre's_neighbours": [{"atoms": "Si2–N6", "group": "NH(Si), which leaves", "length_ang": 1.75, "bond_order": 0.7, "charge": -1.19, "hydrogen_bonds_accepted": 0}, {"atoms": "Si2–N1", "group": "NH₂", "length_ang": 1.737, "bond_order": 0.78, "charge": -1.01, "hydrogen_bonds_accepted": 1, "angle_from_the_leaving_atom": 120}, {"atoms": "Si2–N3", "group": "NH₃", "length_ang": 2.02, "bond_order": 0.4, "charge": -0.76, "hydrogen_bonds_accepted": 0, "angle_from_the_leaving_atom": 91}, {"atoms": "Si2–N4", "group": "NH₂(Si)", "length_ang": 2.041, "bond_order": 0.39, "charge": -0.94, "hydrogen_bonds_accepted": 0, "angle_from_the_leaving_atom": 90}, {"atoms": "Si2–O8", "group": "OH", "length_ang": 1.618, "bond_order": 0.85, "charge": -1.03, "hydrogen_bonds_accepted": 0, "angle_from_the_leaving_atom": 116}], "other_changing_bonds": [{"atoms": "O8–H24", "length_ang": 1.153, "bond_order": 0.48}, {"atoms": "O9–H24", "length_ang": 1.274, "bond_order": 0.38}]}, {"point": "intermediate 4", "what": "an adduct", "molecules": "Si₃H₁₄N₄O + 3 H₂O", "free_energy_at_25_C_kJ_per_mol": {"ωB97M-V": 13.2, "PBE0-D3(BJ)": 11.2, "r²SCAN-D4": 4.8, "LC-ωPBE-D3(BJ)": 5.1, "ωB97M-V in C-PCM": 27.7}, "energy_without_thermal_terms_by_ωB97M-V_kJ_per_mol": -40.7, "note": "It's the same molecule as intermediate 5, but for its conformer and any protons away from the centre, with a like group named as the one that leaves. So no saddle need be crossed between them.", "centre": "Si2", "centre's_charge": 1.72, "centre's_neighbours": [{"atoms": "Si2–N6", "group": "NH(Si), which leaves", "length_ang": 1.754, "bond_order": 0.67, "charge": -1.2, "hydrogen_bonds_accepted": 0}, {"atoms": "Si2–N1", "group": "NH₂", "length_ang": 1.72, "bond_order": 0.82, "charge": -1.03, "hydrogen_bonds_accepted": 0, "angle_from_the_leaving_atom": 116}, {"atoms": "Si2–N3", "group": "NH₃", "length_ang": 2.017, "bond_order": 0.4, "charge": -0.76, "hydrogen_bonds_accepted": 0, "angle_from_the_leaving_atom": 92}, {"atoms": "Si2–N4", "group": "NH₂(Si)", "length_ang": 2.088, "bond_order": 0.35, "charge": -0.93, "hydrogen_bonds_accepted": 0, "angle_from_the_leaving_atom": 89}, {"atoms": "Si2–O8", "group": "O", "length_ang": 1.608, "bond_order": 0.89, "charge": -1.03, "hydrogen_bonds_accepted": 3, "angle_from_the_leaving_atom": 117}], "imaginary_modes_counted_as_real_per_cm": ["60i"]}, {"point": "intermediate 5", "what": "an adduct", "molecules": "Si₃H₁₄N₄O + 3 H₂O", "free_energy_at_25_C_kJ_per_mol": {"ωB97M-V": 18.1, "PBE0-D3(BJ)": 14.0, "r²SCAN-D4": 9.3, "LC-ωPBE-D3(BJ)": 10.0, "ωB97M-V in C-PCM": 33.1}, "energy_without_thermal_terms_by_ωB97M-V_kJ_per_mol": -37.6, "note": "It's the same molecule as intermediate 4, but for its conformer and any protons away from the centre, with a like group named as the one that leaves. So no saddle need be crossed between them.", "centre": "Si2", "centre's_charge": 1.72, "centre's_neighbours": [{"atoms": "Si2–N6", "group": "NH₂(Si), which leaves", "length_ang": 2.111, "bond_order": 0.34, "charge": -0.94, "hydrogen_bonds_accepted": 0}, {"atoms": "Si2–N1", "group": "NH₂", "length_ang": 1.717, "bond_order": 0.84, "charge": -1.03, "hydrogen_bonds_accepted": 0, "angle_from_the_leaving_atom": 87}, {"atoms": "Si2–N3", "group": "NH₃", "length_ang": 2.012, "bond_order": 0.4, "charge": -0.76, "hydrogen_bonds_accepted": 0, "angle_from_the_leaving_atom": 175}, {"atoms": "Si2–N4", "group": "NH(Si)", "length_ang": 1.752, "bond_order": 0.68, "charge": -1.2, "hydrogen_bonds_accepted": 0, "angle_from_the_leaving_atom": 90}, {"atoms": "Si2–O8", "group": "O", "length_ang": 1.609, "bond_order": 0.88, "charge": -1.03, "hydrogen_bonds_accepted": 3, "angle_from_the_leaving_atom": 91}], "imaginary_modes_counted_as_real_per_cm": ["12i"]}, {"point": "saddle 4", "what": "Between the two ends of its descents, Si2–N6 breaks.", "unstable_mode_per_cm": "128i", "that_mode_mostly_changes": ["Si2–N6"], "free_energy_at_25_C_kJ_per_mol": {"ωB97M-V": 16.2, "PBE0-D3(BJ)": 14.6, "r²SCAN-D4": 8.9, "LC-ωPBE-D3(BJ)": 10.9, "ωB97M-V in C-PCM": 31.0}, "energy_without_thermal_terms_by_ωB97M-V_kJ_per_mol": -34.6, "note": "By ωB97M-V, with the thermal terms, it lies under a neighbouring minimum, and so is no barrier from that side.", "centre": "Si2", "centre's_charge": 1.74, "centre's_neighbours": [{"atoms": "Si2–N6", "group": "NH₂(Si), which leaves", "length_ang": 2.399, "bond_order": 0.21, "charge": -0.97, "hydrogen_bonds_accepted": 0}, {"atoms": "Si2–N1", "group": "NH₂", "length_ang": 1.708, "bond_order": 0.85, "charge": -1.03, "hydrogen_bonds_accepted": 0, "angle_from_the_leaving_atom": 83}, {"atoms": "Si2–N3", "group": "NH₃", "length_ang": 1.955, "bond_order": 0.44, "charge": -0.76, "hydrogen_bonds_accepted": 0, "angle_from_the_leaving_atom": 174}, {"atoms": "Si2–N4", "group": "NH(Si)", "length_ang": 1.732, "bond_order": 0.71, "charge": -1.2, "hydrogen_bonds_accepted": 0, "angle_from_the_leaving_atom": 87}, {"atoms": "Si2–O8", "group": "O", "length_ang": 1.598, "bond_order": 0.91, "charge": -1.03, "hydrogen_bonds_accepted": 3, "angle_from_the_leaving_atom": 87}]}, {"point": "the products' complex", "molecules": "Si₂H₁₁N₃O₂ + SiH₅N + 2 H₂O", "free_energy_at_25_C_kJ_per_mol": {"ωB97M-V": -33.4, "PBE0-D3(BJ)": -33.2, "r²SCAN-D4": -41.1, "LC-ωPBE-D3(BJ)": -33.8, "ωB97M-V in C-PCM": -24.7}, "energy_without_thermal_terms_by_ωB97M-V_kJ_per_mol": -99.6, "centre": "Si2", "centre's_charge": 1.77, "centre's_neighbours": [{"atoms": "Si2–N6", "group": "NH₂(Si), which leaves", "length_ang": 4.843, "bond_order": 0, "charge": -1.01, "hydrogen_bonds_accepted": 1}, {"atoms": "Si2–N1", "group": "NH₃", "length_ang": 2.031, "bond_order": 0.39, "charge": -0.77, "hydrogen_bonds_accepted": 0}, {"atoms": "Si2–N3", "group": "NH₂", "length_ang": 1.756, "bond_order": 0.73, "charge": -1.01, "hydrogen_bonds_accepted": 1}, {"atoms": "Si2–N4", "group": "NH(Si)", "length_ang": 1.746, "bond_order": 0.73, "charge": -1.19, "hydrogen_bonds_accepted": 0}, {"atoms": "Si2–O8", "group": "OH", "length_ang": 1.691, "bond_order": 0.68, "charge": -0.93, "hydrogen_bonds_accepted": 0}, {"atoms": "Si2–O9", "group": "OH", "length_ang": 1.748, "bond_order": 0.58, "charge": -0.94, "hydrogen_bonds_accepted": 0}]}], "barrier": {"at_25_C_kJ_per_mol": {"ωB97M-V": 81.6, "PBE0-D3(BJ)": 74.7, "r²SCAN-D4": 69.5, "LC-ωPBE-D3(BJ)": 76.9, "ωB97M-V in C-PCM": 84.6}, "range_over_the_methods_kJ_per_mol": 15.1, "that_range_as_percent_of_ωB97M-V's_barrier": 19, "by_ωB97M-V_it_runs": "from the separate reactants to saddle 1", "its_parts_by_ωB97M-V_kJ_per_mol": {"energy_in_a_vacuum": 37.3, "the_continuum": -6.8, "zero_point_energy": 5.2, "thermal_enthalpy": -1.6, "minus_T_times_entropy": 47.4}, "the_same_rise_by_the_structures'_B3LYP-D4_kJ_per_mol": 77.1}, "rates": [{"celsius": 25, "barrier_by_ωB97M-V_kJ_per_mol": 81.6, "log10_of_the_rate_per_second_in_pure_water": {"ωB97M-V": -1.5, "PBE0-D3(BJ)": -0.3, "r²SCAN-D4": 0.6, "LC-ωPBE-D3(BJ)": -0.7, "ωB97M-V in C-PCM": -2.0}}, {"celsius": 80, "barrier_by_ωB97M-V_kJ_per_mol": 90.9, "log10_of_the_rate_per_second_in_pure_water": {"ωB97M-V": -0.6, "PBE0-D3(BJ)": 0.4, "r²SCAN-D4": 1.2, "LC-ωPBE-D3(BJ)": 0.1, "ωB97M-V in C-PCM": -1.0}}, {"celsius": 160, "barrier_by_ωB97M-V_kJ_per_mol": 104.8, "log10_of_the_rate_per_second_in_pure_water": {"ωB97M-V": 0.3, "PBE0-D3(BJ)": 1.1, "r²SCAN-D4": 1.8, "LC-ωPBE-D3(BJ)": 0.9, "ωB97M-V in C-PCM": -0.1}}], "net_reaction": {"about": "That bond's reaction with the neutral reagent, between separate molecules in the continuum with no explicit water, each at 1 mol/L but for water, which is pure. Against eight measured equilibria, ωB97M-V's net reactions are 28 kJ/mol (109%) too favourable for the four in which HF replaces a borate's OH, and 6 (47%) off on average for the rest.", "smiles": "N[Si](N)(N[SiH3])N[SiH3] + O >> N[SiH3] + N[Si](N)(O)N[SiH3]", "free_energy_at_25_C_kJ_per_mol": {"ωB97M-V": -39.1, "PBE0-D3(BJ)": -34.8, "r²SCAN-D4": -41.5, "LC-ωPBE-D3(BJ)": -33.9, "CCSD(T)": -37.4, "ωB97M-V in C-PCM": -44.4}, "energy_without_thermal_terms_by_ωB97M-V_kJ_per_mol": -22.1}, "other_saddles_or_held_points": {"about": "These are the structures' own B3LYP-D4 energies, with no thermal terms, above the reactants' complex. None is on the paths above.", "list": [{"between": ["intermediate 5", "intermediate 2"], "is_a_saddle": true, "energy_kJ_per_mol": 31.1, "changing_bonds_ang": ["O–H 1.23", "O–H 1.19"]}, {"between": ["intermediate 5", "intermediate 1"], "is_a_saddle": true, "energy_kJ_per_mol": 40.6, "changing_bonds_ang": ["N–H 1.19", "O–H 1.35", "O–H 1.61"]}, {"between": ["intermediate 3", "intermediate 1"], "is_a_saddle": true, "energy_kJ_per_mol": 42.7, "changing_bonds_ang": ["N–H 1.20", "O–H 1.34"]}]}, "starts_in_the_search": 9278, "series": ["Si(NH₂)–NHSiH₃, with NH₂ or NHSiH₃ on the centre, in which what changes is the number of NHSiH₃ groups on the centre", "Si(NHSiH₃)(NH₂)₂–NHSiH₃ with each etchant"], "structures_ang": {"the separate cluster": ["N -2.078 -1.458 -0.126", "Si -0.740 -0.382 -0.084", "N -0.831 1.268 -0.572", "N 0.408 -1.050 -1.188", "Si 1.712 -0.251 -1.990", "N -0.308 -0.267 1.584", "Si 0.581 0.983 2.375", "H -2.837 -1.350 0.543", "H -2.434 -1.792 -1.020", "H -0.946 1.498 -1.558", "H -1.343 1.936 0.000", "H 0.391 -2.064 -1.290", "H 2.580 0.507 -1.050", "H 2.537 -1.284 -2.667", "H 1.243 0.717 -3.017", "H -0.499 -1.092 2.153", "H 1.868 1.288 1.695", "H -0.177 2.261 2.452", "H 0.874 0.532 3.760"], "the reactants' complex": ["N 0.189 -0.519 1.664", "Si -0.651 0.550 0.588", "N -1.800 -0.446 -0.248", "N 0.494 1.238 -0.486", "Si 0.623 2.895 -0.949", "N -1.449 1.875 1.367", "Si -0.905 2.859 2.679", "O -0.573 -1.823 -2.393", "O 1.693 -2.536 0.350", "O 2.084 -1.026 -1.882", "O -0.240 -4.119 -0.946", "H 0.973 -0.102 2.168", "H -0.386 -1.028 2.338", "H 1.050 -3.176 -0.030", "H -2.250 -1.176 0.307", "H 2.076 -1.609 -1.077", "H -0.621 3.428 -1.565", "H 0.948 3.783 0.199", "H 1.720 2.998 -1.945", "H 2.844 -1.312 -2.410", "H -1.632 2.575 3.946", "H -1.082 4.306 2.389", "H 0.535 2.574 2.889", "H -1.008 -1.323 -1.651", "H -2.530 0.053 -0.760", "H -2.414 2.034 1.070", "H -0.401 -3.358 -1.562", "H 1.132 -1.859 0.813", "H 1.107 0.590 -0.990", "H 0.116 -4.827 -1.504", "H 0.360 -1.517 -2.369"], "saddle 1": ["N -2.005 1.188 -0.040", "Si -0.695 0.191 0.380", "N -0.514 -1.309 -0.687", "N 0.841 0.845 0.736", "Si 1.727 0.623 2.204", "N -1.208 -0.549 1.865", "Si -2.170 0.126 3.130", "O 0.118 1.092 -1.939", "O 2.242 -1.980 -1.024", "O -1.406 -0.393 -3.327", "O 2.540 0.374 -2.297", "H -1.988 1.738 -0.893", "H -2.950 0.892 0.196", "H -0.869 -1.147 -1.650", "H -1.032 -2.109 -0.308", "H 1.330 1.287 -0.040", "H 1.972 -0.810 2.521", "H 3.041 1.290 2.022", "H 1.054 1.223 3.383", "H -0.873 -1.496 2.048", "H -1.938 -0.660 4.368", "H -3.629 0.096 2.831", "H -1.807 1.546 3.371", "H 2.695 0.293 -3.249", "H -0.011 2.048 -2.007", "H 2.721 -1.918 -0.184", "H 0.486 -1.604 -0.779", "H -0.791 0.296 -2.869", "H -0.889 -0.753 -4.063", "H 1.563 0.707 -2.197", "H 2.443 -1.128 -1.501"], "intermediate 1": ["N 1.437 0.711 1.296", "Si 0.545 0.156 -0.119", "N 1.625 1.614 -1.182", "N -0.883 1.039 -0.592", "Si -2.495 0.457 -0.425", "N 1.240 -1.024 -1.227", "Si 1.341 -2.712 -0.836", "O -0.366 2.128 2.851", "O -0.329 -1.086 0.704", "O -0.638 -1.107 -3.451", "O -1.170 -0.471 3.357", "H 1.610 -0.009 1.997", "H 2.293 1.250 1.176", "H -0.619 -0.904 1.622", "H 1.481 2.555 -0.802", "H -0.040 -1.050 -2.668", "H -2.946 0.290 0.981", "H -2.749 -0.833 -1.125", "H -3.385 1.475 -1.053", "H -1.515 -1.263 -3.069", "H 1.910 -3.006 0.505", "H 0.043 -3.418 -0.958", "H 2.264 -3.314 -1.841", "H -0.993 2.577 2.263", "H 1.351 1.653 -2.168", "H 1.980 -0.714 -1.855", "H -2.134 -0.552 3.409", "H 2.636 1.449 -1.167", "H -0.800 1.904 -1.121", "H -1.001 0.498 3.263", "H 0.308 1.708 2.236"], "saddle 2": ["N 0.256 1.690 -2.072", "Si 0.754 0.660 -0.391", "N 2.374 0.727 -0.943", "N -0.307 -0.661 -0.830", "Si -0.348 -1.694 -2.199", "N 1.269 -0.181 1.263", "Si 1.481 -1.933 1.248", "O -0.038 1.913 0.404", "O -2.600 -0.558 1.430", "O -2.848 1.778 -0.111", "O -0.620 0.619 2.704", "H -0.761 1.772 -2.145", "H 0.582 1.266 -2.945", "H 2.668 1.107 -1.837", "H 2.096 0.282 1.656", "H -1.054 -0.822 -0.148", "H -1.605 -1.561 -2.990", "H -0.233 -3.130 -1.824", "H 0.792 -1.341 -3.082", "H 3.152 0.327 -0.429", "H 2.122 -2.413 0.002", "H 0.172 -2.596 1.432", "H 2.360 -2.291 2.391", "H -0.238 1.713 1.350", "H -3.304 -0.882 2.011", "H 0.626 2.646 -2.057", "H -1.906 -0.156 2.037", "H -1.893 1.983 -0.030", "H -2.923 0.943 0.402", "H 0.383 0.126 2.055", "H -0.411 0.664 3.648"], "intermediate 2": ["N 2.968 -0.381 -0.670", "Si 0.971 -0.318 -0.466", "N 0.838 -0.756 -2.116", "N 1.030 -1.552 0.777", "Si 0.944 -1.320 2.482", "N -1.027 -0.260 -0.342", "Si -1.840 -1.849 -0.183", "O 1.139 1.213 0.109", "O -2.045 1.657 1.769", "O -1.831 1.895 -2.236", "O -0.766 2.912 -0.100", "H 3.415 -0.136 0.217", "H 3.315 0.287 -1.365", "H -1.551 2.250 1.107", "H 1.634 -0.937 -2.720", "H 1.517 -2.407 0.500", "H 2.175 -0.726 3.080", "H 0.719 -2.631 3.144", "H -0.179 -0.406 2.801", "H -1.406 0.299 -1.128", "H -1.919 -2.198 1.249", "H -1.121 -2.872 -0.963", "H -3.213 -1.696 -0.725", "H 0.382 1.906 0.029", "H -0.037 -0.823 -2.625", "H -1.288 0.304 0.488", "H -1.433 1.540 2.511", "H -2.781 2.077 -2.218", "H 3.331 -1.303 -0.935", "H -1.447 2.393 -1.436", "H -0.497 3.839 -0.036"], "intermediate 3": ["N 0.285 1.096 1.439", "Si 0.518 0.538 -0.183", "N 2.320 1.428 -0.163", "N -1.304 -0.336 -0.109", "Si -1.924 -0.869 -1.708", "N 0.018 1.491 -1.559", "Si -1.043 2.852 -1.548", "O 1.246 -0.875 -0.558", "O 1.150 -2.812 1.036", "O 1.613 -1.070 3.007", "O -1.372 -2.773 1.535", "H 0.836 1.868 1.808", "H -0.632 1.085 1.877", "H 1.656 -3.599 0.792", "H 2.283 2.445 -0.040", "H -1.293 -1.149 0.542", "H -2.686 0.245 -2.308", "H -0.815 -1.307 -2.572", "H -2.840 -2.009 -1.460", "H 0.696 1.508 -2.324", "H -1.562 3.097 -2.917", "H -0.403 4.113 -1.079", "H -2.172 2.558 -0.631", "H 1.201 -1.712 0.074", "H 2.924 1.055 0.577", "H -0.381 -2.908 1.330", "H -1.840 -3.420 0.988", "H 2.813 1.258 -1.044", "H -1.987 0.312 0.303", "H 1.179 -0.309 2.565", "H 1.517 -1.801 2.331"], "saddle 3": ["N 0.272 1.100 1.420", "Si 0.517 0.505 -0.193", "N 2.325 1.404 -0.170", "N -1.336 -0.348 -0.105", "Si -1.972 -0.851 -1.704", "N 0.012 1.467 -1.565", "Si -1.006 2.858 -1.532", "O 1.219 -0.911 -0.538", "O 1.214 -2.762 1.030", "O 1.565 -0.996 3.053", "O -1.351 -2.841 1.505", "H 0.816 1.890 1.762", "H -0.654 1.116 1.840", "H 1.769 -3.494 0.728", "H 2.293 2.421 -0.052", "H -1.314 -1.168 0.531", "H -2.721 0.279 -2.289", "H -0.877 -1.298 -2.581", "H -2.905 -1.981 -1.469", "H 0.669 1.454 -2.348", "H -1.514 3.141 -2.898", "H -0.332 4.094 -1.042", "H -2.147 2.588 -0.622", "H 1.222 -1.811 0.182", "H 2.926 1.033 0.572", "H -0.366 -2.939 1.312", "H -1.789 -3.489 0.935", "H 2.818 1.226 -1.050", "H -2.008 0.299 0.324", "H 1.132 -0.253 2.575", "H 1.524 -1.733 2.388"], "intermediate 4": ["N -0.234 1.171 2.065", "Si 0.103 0.485 0.524", "N 1.561 1.858 0.280", "N -1.454 -0.860 0.879", "Si -2.103 -1.590 -0.622", "N -0.815 1.145 -0.817", "Si -2.085 2.300 -0.705", "O 1.112 -0.719 0.182", "O 0.634 -3.264 0.559", "O 1.800 -0.968 -2.362", "O 3.591 -0.729 1.080", "H 0.360 1.873 2.496", "H -0.863 0.754 2.743", "H 0.737 -3.682 -0.308", "H 1.242 2.827 0.375", "H -1.102 -1.582 1.516", "H -3.213 -0.737 -1.094", "H -1.053 -1.729 -1.644", "H -2.641 -2.930 -0.280", "H -0.334 1.121 -1.718", "H -2.728 2.447 -2.037", "H -1.649 3.657 -0.267", "H -3.099 1.837 0.277", "H 0.825 -2.286 0.400", "H 2.337 1.726 0.936", "H 4.150 -0.643 0.294", "H 2.649 -0.714 0.728", "H 1.963 1.772 -0.657", "H -2.216 -0.394 1.385", "H 1.527 -0.872 -1.401", "H 0.998 -1.276 -2.808"], "intermediate 5": ["N 1.366 -1.841 0.925", "Si 0.347 -0.745 0.083", "N -0.366 -2.310 -0.962", "N 0.971 0.025 -1.361", "Si 0.180 1.231 -2.300", "N 1.216 0.783 1.253", "Si 2.746 1.452 0.625", "O -1.129 -0.256 0.495", "O -2.177 -1.197 2.740", "O -1.572 2.209 1.258", "O -3.249 -0.522 -1.050", "H 1.975 -1.591 1.697", "H 1.353 -2.845 0.773", "H -2.728 -0.475 3.076", "H -1.056 -1.983 -1.643", "H 1.304 0.464 2.224", "H -0.230 2.370 -1.441", "H 1.119 1.718 -3.343", "H -1.053 0.753 -2.993", "H 0.494 1.515 1.291", "H 2.442 2.475 -0.393", "H 3.586 0.363 0.089", "H 3.465 2.096 1.754", "H -2.430 -0.423 -0.474", "H -0.850 -2.990 -0.367", "H -2.994 -0.137 -1.901", "H -1.775 -0.838 1.894", "H 0.347 -2.826 -1.487", "H 1.700 -0.492 -1.853", "H -1.554 2.751 0.456", "H -1.443 1.264 0.932"], "saddle 4": ["N 1.336 -1.890 0.849", "Si 0.283 -0.869 -0.027", "N -0.416 -2.386 -1.044", "N 0.940 -0.019 -1.385", "Si 0.176 1.221 -2.304", "N 1.252 0.825 1.367", "Si 2.739 1.522 0.742", "O -1.138 -0.307 0.439", "O -2.067 -1.072 2.812", "O -1.615 2.168 1.197", "O -3.299 -0.544 -1.078", "H 1.930 -1.594 1.615", "H 1.322 -2.901 0.750", "H -2.488 -0.280 3.175", "H -1.108 -2.060 -1.726", "H 1.335 0.444 2.314", "H -0.194 2.387 -1.460", "H 1.122 1.671 -3.356", "H -1.078 0.766 -2.967", "H 0.481 1.500 1.403", "H 2.401 2.480 -0.331", "H 3.615 0.445 0.230", "H 3.483 2.250 1.806", "H -2.477 -0.454 -0.511", "H -0.899 -3.071 -0.452", "H -3.057 -0.125 -1.917", "H -1.713 -0.785 1.921", "H 0.299 -2.897 -1.571", "H 1.812 -0.384 -1.769", "H -1.524 2.724 0.410", "H -1.451 1.233 0.869"], "the products' complex": ["N -0.840 2.629 0.860", "Si -1.426 1.085 -0.322", "N -1.683 0.172 1.156", "N 0.160 1.132 -1.049", "Si 0.598 0.411 -2.549", "N 1.964 -2.351 0.071", "Si 0.714 -3.432 -0.476", "O -2.599 2.174 -0.866", "O -2.003 -0.170 -1.393", "O 0.798 -0.740 2.118", "O 1.745 1.804 2.128", "H 0.014 2.420 1.403", "H -0.636 3.456 0.293", "H -1.684 -1.062 -1.196", "H -1.909 0.671 2.016", "H -0.086 -0.484 1.735", "H 1.991 0.845 -2.850", "H -0.256 0.821 -3.695", "H 0.606 -1.077 -2.529", "H 1.229 -1.294 1.419", "H 0.604 -4.504 0.542", "H -0.567 -2.690 -0.556", "H 0.966 -4.050 -1.805", "H -3.195 1.776 -1.516", "H -2.301 -0.635 1.079", "H 2.785 -2.802 0.481", "H -1.565 2.912 1.524", "H 2.291 -1.644 -0.590", "H 0.880 1.728 -0.643", "H 1.474 0.849 2.165", "H 1.929 2.050 3.046"]}, "run_times": ["search by a learned potential (OrbMol-v2) plus a model of solvation (31 atoms): 857 s on 32 vCPUs (AMD EPYC).", "convergence of saddles, with the descents to their ends, by B3LYP-D4 in C-PCM water, in PySCF, 7 runs (31 atoms): 371 to 842 s each on 8 vCPUs (AMD EPYC, Intel Xeon).", "relaxation of the lowest candidates by B3LYP-D4 in C-PCM water, in PySCF, 9 runs (19 to 31 atoms): 48 to 832 s each on 8 vCPUs (AMD EPYC, Intel Xeon).", "vibrations by B3LYP-D4 in C-PCM water, in PySCF, 11 runs (31 atoms): 495 to 1,080 s each on 32 vCPUs (AMD EPYC, Intel Xeon).", "def2-TZVPD single points in PySCF, in four functionals in SMD water, and in ωB97M-V also in C-PCM and a vacuum, 17 runs (3 to 31 atoms): 18 to 1,548 s each on 4 vCPUs (AMD EPYC, Intel Xeon).", "search by a learned potential (OrbMol-v2) plus a model of solvation, 4 runs (12 to 19 atoms): 139 to 451 s each on 16 vCPUs (AMD EPYC).", "vibrations by B3LYP-D4 in C-PCM water, in PySCF, 2 runs (15 to 19 atoms): 123 to 234 s each on 16 vCPUs (AMD EPYC).", "relaxation of the lowest candidates by B3LYP-D4 in C-PCM water, in PySCF, 4 runs (3 to 15 atoms): 17 to 186 s each on 4 vCPUs (AMD EPYC).", "vibrations by B3LYP-D4 in C-PCM water, in PySCF, 3 runs (3 to 12 atoms): 7 to 235 s each on 4 vCPUs (AMD EPYC, Intel Xeon).", "search by a learned potential (OrbMol-v2) plus a model of solvation, 2 runs (3 to 7 atoms): 10 to 22 s each on 4 vCPUs (AMD EPYC)."]}